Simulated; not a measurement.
{"formula": "Cs2BaCd2O4", "space_group": "C2/m", "property": "relaxed structure and formation energy", "method": {"name": "r²SCAN", "program": "dft", "known_error": "On oxides and halides in our tests, it missed measured formation enthalpies by 0.07 eV per atom and volumes by 1% on average. Its competing phases and elements may have used any of our builds. Put on one zero, their energies agreed within 0.13 meV per atom in nine of ten, but about one magnetic run in fifty ended in another state."}, "notes": ["A learned potential took the relaxation's first steps, and DFT finished it. No distortion of lower symmetry was looked for, except any that an order of spins or orbitals brings, so the crystal may be unstable against one.", "The hull is built from a list of measured and predicted phases of these elements, in the same method. Most of those were relaxed by a learned potential and then loosely by DFT, which in a few left the potential's cell as it was.", "A label such as O1 counts that element's sites, in the structure's order.", "The formation energy is relative to bcc Cs, bcc Ba, hcp Cd and O₂ molecules.", "Our list of phases has no other structure of this formula, so none was compared.", "The gap of an oxide of Zn, Cd, In or tetravalent Sn in r²SCAN is often half the real one."], "structure": {"cell": {"a": 13.685, "b": 3.98, "c": 9.909, "beta": 130.98}, "sites": [["Cs", "4i", 0.1662, 0, 0.7687], ["Ba", "2a", 0, 0, 0], ["Cd", "4i", 0.3653, 0, 0.6312], ["O", "4i", 0.2199, 0, 0.3462], ["O", "4i", 0.4428, 0, 0.125]], "relaxed_in": "r²SCAN", "before_relaxation": {"source": "a guess, made by putting other elements into another crystal's structure, and relaxing or resizing it with learned potentials", "space_group": "C2/m", "cell": {"a": 13.711, "b": 3.992, "c": 9.797, "beta": 130.56}, "sites": [["Cs", "4i", 0.168, 0, 0.7694], ["Ba", "2a", 0, 0, 0], ["Cd", "4i", 0.366, 0, 0.6278], ["O", "4i", 0.216, 0, 0.3439], ["O", "4i", 0.4441, 0, 0.1276]]}}, "values": {"formation_energy_eV_per_atom": -1.601, "energy_above_hull_meV_per_atom": 0, "cohesive_energy_eV_per_atom": 3.48, "band_gap_eV": 1.93, "gap_is_direct": false, "least_direct_gap_eV": 2.01, "density_g_per_cm3": 5.64, "volume_Å3_per_atom": 22.64, "magnetic_order": "none", "dimensions_of_bonding": 3, "is_polar": false, "nearest_neighbours_Å": {"Cd–O": 2.1, "Ba–O": 2.7, "Cs–O": 3.04}, "neighbours": {"Cs": "5 O (1 at 3.04, 2 at 3.06 and 2 at 3.16 Å) [CsO₅ square pyramid]", "Ba": "6 O (2 at 2.70 and 4 at 2.72 Å) [BaO₆ octahedron, angles 81 to 99°]", "Cd": "4 O (1 at 2.10, 1 at 2.14 and 2 at 2.39 Å) [CdO₄, with angles of 92, 102, 113 and 154°]", "O1": "3 Cd (1 at 2.14 and 2 at 2.39 Å), 1 Ba at 2.70 Å and 2 Cs at 3.16 Å", "O2": "1 Cd at 2.10 Å, 2 Ba at 2.72 Å and 3 Cs (1 at 3.04 and 2 at 3.06 Å)"}, "shortest_distances_of_other_pairs_Å": {"Cd–Cd": 3.15, "Ba–Cd": 3.45, "Cs–Cd": 3.76, "Cs–Cs": 3.98, "Ba–Ba": 3.98}, "lowest_mixture_of_other_formulas": [{"formula": "Cs2CdO2", "space_group": "Pbcn", "share_of_atoms": 0.556, "formation_energy_eV_per_atom": -1.234, "structure_is_by_analogy": true}, {"formula": "BaCdO2", "space_group": "Pnma", "share_of_atoms": 0.444, "formation_energy_eV_per_atom": -2.054, "structure_is_from": "the Materials Project"}], "energy_above_that_mixture_meV_per_atom": -2}, "notes_on_the_results": {"notes": ["Through its 6 O, Ba shares edges with 2 Ba and 4 Cd, and corners with 2 Cd. Through its 4 O, Cd shares edges with 2 Ba and 2 Cd, and corners with 1 Ba and 2 Cd (Cd–O–Cd 113°). That count leaves out Cs.", "The relaxed crystal is itself among the listed phases, one built by analogy with a form of Rb₂BaCd₂O₄.", "No moments survive from a start with parallel spins.", "The band gap is indirect, from the zone-boundary point k = (0.5, 0.5, 0) to Γ. The least direct gap lies at Γ. Here k is in the reciprocal axes of the conventional cell."]}, "run_times": {"relaxation_and_ground_state": ["The learned potential PET-MAD, first guess at the structure, which DFT may not use (9 atoms): 12 s on 4 vCPUs (AMD EPYC).", "r²SCAN single point, 2 runs (9 atoms): 16 s (48 k-points, spin-polarised) and 26 s (192 k-points) on 4 vCPUs (Intel Xeon).", "r²SCAN relaxation (9 atoms, 48 k-points, 5 steps): 22 s on 4 vCPUs (Intel Xeon).", "r²SCAN single point with band energies, 2 runs (9 atoms, 48 k-points): 13 s (bands at 20 k-points) and 25 s (bands at 105 k-points) on 4 vCPUs (Intel Xeon).", "Together these used 7.6 vCPU-minutes."]}}